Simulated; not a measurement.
{"formula": "In4CrBr7", "space_group": "C2/m", "property": "magnetic ground state among collinear orders", "method": {"name": "r²SCAN+U+rVV10 (U = 1 eV on Cr)", "program": "dft", "known_error": "On oxides and halides with a U in our tests, it told rightly whether a magnet has a net moment or is an antiferromagnet in 158 of 184, missed measured ordered moments by 0.3 μB on average, and gave an order to 10 of 11 that really have none. Its competing phases and elements may have used any of our builds. Put on one zero, their energies agreed within 0.13 meV per atom in nine of ten, but about one magnetic run in fifty ended in another state."}, "notes": ["The moments are spins alone, and a site's is that within a sphere whose radius is about 0.4 of its atom's shortest bond.", "A label such as In2 counts that element's sites, in the structure's order.", "The polarisation is averaged over about 0.1 eV.", "Moments that are too large can reverse the polarisation's sign, as they do in iron."], "caution": "Some of these results are doubtful; see the notes after them.", "structure": {"cell": {"a": 20.15, "b": 5.19, "c": 7.173, "beta": 106.26}, "sites": [["In", "4i", 0.3166, 0, 0.7792], ["In", "4i", 0.4253, 0, 0.3677], ["Cr", "2a", 0, 0, 0], ["Br", "2b", 0, 0.5, 0], ["Br", "4i", 0.0812, 0, 0.3419], ["Br", "4i", 0.1063, 0, 0.8722], ["Br", "4i", 0.2804, 0, 0.3246]], "relaxed_in": "r²SCAN+U+rVV10 (U = 1 eV on Cr)", "starting_structure": "a calculated one from the Alexandria database"}, "values": {"magnetic_order": "ferromagnetic", "kind_of_order_is_decided_in_this_method": false, "net_moment_μB_per_formula_unit": 3.29, "magnetisation_T": 0.11, "site_moments_μB": {"In2": -0.03, "Cr": 3.28, "Br2": -0.04, "Br3": -0.05}, "spin_polarisation_at_fermi_level_percent": 16, "list_of_orders": [{"order": "parallel spins", "energy_meV_per_magnetic_atom": 0}, {"order": "spins opposed in none of the Cr–Cr pairs at 5.19 Å, none at 7.17 Å and all at 10.40 Å", "energy_meV_per_magnetic_atom": 2.7}, {"order": "spins opposed in none of the Cr–Cr pairs at 5.19 Å, all at 7.17 Å and none at 10.40 Å", "energy_meV_per_magnetic_atom": 3.8}, {"order": "spins opposed in none of the Cr–Cr pairs at 5.19 Å, all at 7.17 Å and all at 10.40 Å", "energy_meV_per_magnetic_atom": 5.1}, {"order": "spins opposed in all of the Cr–Cr pairs at 5.19 Å, none at 7.17 Å and half at 10.40 Å", "energy_meV_per_magnetic_atom": 237}]}, "ground_state": {"method": "r²SCAN+U+rVV10", "program": "dft", "energy_above_hull_meV_per_atom": 49}, "notes_on_the_results": {"notes": ["By their coarse meshes of k-points, the list's energies can be several meV off.", "The magnetic order is undecided, since the lowest states are too close to rank with confidence. One of them has opposed spins and no net moment, and the values are for another. The pairs that Br bridges at over 140° are Cr–Br–Cr at 5.19 Å (180°).", "This is the lowest state found from seven collinear starts. The list's distances and energies, per Cr, are from rougher runs with fewer k-points, on the structure relaxed from parallel spins. With the full k-points, and relaxed only where that promised a gain, the best other state lies 1.6 meV per Cr higher. The list leaves out further states, from +37 up.", "The electrons with a U may settle in several states, and this is the lowest that a search found in this cell.", "It isn't a half-metal: the minority spin has a gap of 1.53 eV, but the Fermi level lies 0.15 eV below it.", "The crystal comes out as a metal with its U, which suits insulators: a U favours moments, and an order of charges or orbitals that would open a gap can be missed."]}}